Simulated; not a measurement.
{"formula": "Ca7Au3", "space_group": "Pbca", "property": "Mössbauer parameters", "of": {"nucleus": "197Au"}, "method": {"name": "r²SCAN", "program": "dft", "known_error": "Those of linear gold(I) were 11 to 38% too small, and those of square-planar gold(III) up to 1.9 mm/s off, most of all where the measured one is near zero."}, "notes": ["Spin–orbit coupling is left out, which can move the gradients at and beside Au. In our tests it moved some heavy elements' by next to nothing, and Bi's in Bi₂Se₃ by over half.", "Where the asymmetry is near 1, the signs and Vzz's axis say little.", "The line was fitted to shifts from −1.47 to +2.45 mm/s, so one outside that range may be further off."], "structure": {"cell": {"a": 6.728, "b": 20.609, "c": 18.022}, "sites": [["Ca", "8c", 0.0417, 0.2157, 0.1846], ["Ca", "8c", 0.0444, 0.125, 0.3746], ["Ca", "8c", 0.0599, 0.0294, 0.1891], ["Ca", "8c", 0.2149, 0.2157, 0.9778], ["Ca", "8c", 0.2408, 0.1275, 0.5823], ["Ca", "8c", 0.2509, 0.6271, 0.7873], ["Ca", "8c", 0.248, 0.0274, 0.9776], ["Au", "8c", 0.0262, 0.0207, 0.656], ["Au", "8c", 0.039, 0.7316, 0.6613], ["Au", "8c", 0.0386, 0.6164, 0.4401]], "relaxed_in": "r²SCAN", "starting_structure": "a measured one from the Crystallography Open Database"}, "values": {"sites": {"Au1": {"isomer_shift_mm_per_s": null, "quadrupole_splitting_mm_per_s": -1.35, "Vzz_1e21_V_per_m2": -11.2, "asymmetry": 0.91, "Vzz_axis": "at 86° to its shortest bond (to Ca)"}, "Au2": {"isomer_shift_mm_per_s": null, "quadrupole_splitting_mm_per_s": 1.31, "Vzz_1e21_V_per_m2": 11.6, "asymmetry": 0.62, "Vzz_axis": "at 48° to its shortest bond (to Ca)"}, "Au3": {"isomer_shift_mm_per_s": null, "quadrupole_splitting_mm_per_s": 1.25, "Vzz_1e21_V_per_m2": 11.2, "asymmetry": 0.57, "Vzz_axis": "at 47° to its shortest bond (to Ca)"}}}, "ground_state": {"method": "r²SCAN", "program": "dft", "energy_above_hull_meV_per_atom": 0, "magnetic_order": "none"}, "notes_on_the_results": {"notes": ["The parameters are for atoms at rest. Velocities are for the γ ray of 77.3 keV. The splitting has the sign of eQVzz, for the ground level's tabulated quadrupole moment Q of +547 mb (Stone, IAEA, INDC(NDS)-0833, 2021). A site's number counts its element's sites in the structure's order.", "At Au1 the isomer shift comes out as +7.29 mm/s.", "At Au2 the isomer shift comes out as +7.31 mm/s.", "At Au3 the isomer shift comes out as +7.34 mm/s.", "By Löwdin's projections in the DFT code, Au1's d orbitals hold 9.69 electrons, and dxy + dx²−y² − (dxz + dyz)/2 − dz² is 0.00, with z along the axis of Vzz; Au2's d orbitals hold 9.69 electrons, and dxy + dx²−y² − (dxz + dyz)/2 − dz² is +0.01, with z along the axis of Vzz; Au3's d orbitals hold 9.68 electrons, and dxy + dx²−y² − (dxz + dyz)/2 − dz² is +0.01, with z along the axis of Vzz. These counts move charge from anions to cations, so they compare only between sites with like neighbours, and to about 0.03 electron. A positive imbalance makes Vzz more positive, but uneven p orbitals, which aren't counted, often outweigh it.", "The isomer shift is against a source in Pt, from the density at the nucleus by a straight line that is fitted to the measured shifts of 12 sites. It misses those by nearly a fifth of their range, so the shift isn't given as a value."]}, "run_times": {"this_property": ["r²SCAN single point with electric field gradients (80 atoms, 60 k-points): 3.0 min on 16 vCPUs (Intel Xeon).", "r²SCAN single point with electric field gradients on a coarser k-mesh as a check (80 atoms, 24 k-points): 76 s on 16 vCPUs (Intel Xeon).", "r²SCAN single point (80 atoms, 40 k-points): 8.7 min on 16 vCPUs (Intel Xeon).", "Together these used 3.5 vCPU-hours."]}}